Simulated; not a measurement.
{"material": "amorphous SiO₂/largely crystalline HfO₂ with an oxide layer of 75% Lu and 25% W", "family": "dipole layers between amorphous silica and largely crystalline hafnia", "design": {"dopant": "W", "codopant": "Lu", "share": 75}, "added_cations_1e14_per_cm2": {"Lu": 5.44, "W": 1.81}, "method": "Learned potentials made this structure. NEP89 quenched the two films, and PET-MAD relaxed them, and then, with every mass set to 25 u, melted the middle of the stack at 5000 K, held it at 3200 K for 4.5 ps, cooled it to 1400 K in 9 ps and then to 100 K, and relaxed it. r²SCAN at 500 eV (PAW, Γ point, dipole correction) then relaxed it for up to 12 steps, towards 0.12 eV/Å. Atoms tagged 0 stayed where the potentials put them, and those tagged 2 moved as one body. The undoped stacks' and crystalline oxides' values were calculated beforehand in the DFT code, with the same PAW files. A threshold shift is the vacuum step of a blank, which is the same stack with a layer of HfO₂, less this stack's.", "check_against_measurements": "This method missed its check: for six elements, differences between mean shifts were 0.32 V off, where 0.25 was allowed and predicting no change gives 0.44. That supports a large change's direction, and not its size. The other quantities are unchecked. No measured shift was compared for Lu. No measured shift was compared for W.", "limits": "There is no silicon channel, gate metal or fixed charge, and the layer was put at the interface by hand. The potentials have no explicit long-range electrostatics. PET-MAD's energies favour large dipoles more than r²SCAN's do, so it probably exaggerates differences between layers. The slab's free faces can set its gap. The melt's height is fixed by an assumed volume for each oxide, which the added thickness mostly repeats.", "note": "This is one small glass. Its step scatters from glass to glass by 0.6 to 1.2 V, depending on the layer, so only the mean of many is a prediction. A state's shares are as the DFT code divides it among the atoms, and another division would give other shares.", "zero_of_the_shifts": "The blank only adds HfO₂ to HfO₂, which should shift nothing, yet its vacuum step lies 0.26 ± 0.05 V from that of the stack with no layer, for an unknown cause. So the zero of these shifts is unsure by about that much, and those from the blank were mostly more negative than the measured ones. This layer's mean shift is negative from the blank and positive from the stack with no layer, so the calculation doesn't show which way it moves a threshold.", "threshold_shift_of_all_cells_V": {"mean": -0.104, "standard_error": 0.07, "cells": 127, "mean_from_the_stack_with_no_layer": 0.164}, "r2SCAN": {"vacuum_step_hafnia_less_silica_eV": -0.604, "slab_gap_eV": 3.385, "highest_filled_state_shares": {"O": 0.9, "Si": 0.02, "Hf": 0.0, "Lu": 0.08, "W": 0.0}, "lowest_empty_state_shares": {"O": 0.38, "Si": 0.0, "Hf": 0.02, "Lu": 0.03, "W": 0.57}, "threshold_shift_V": -0.784, "largest_force_left_eV_per_angstrom": 0.105, "dopants": {"Lu": {"effective_coordination_number": 5.05, "oxygen_bond_angstrom": 2.168, "share_of_its_oxygens_on_Si": 0.41, "share_of_its_oxygens_on_Hf": 0.56}, "W": {"effective_coordination_number": 4.26, "oxygen_bond_angstrom": 1.85, "share_of_its_oxygens_on_Si": 0.1, "share_of_its_oxygens_on_Hf": 0.6}}, "Si_O_Si_bridges": 42, "oxygens_on_one_Si": 12, "O_O_bonds": 0}, "structure_from_the_learned_potentials": {"cell_angstrom": [10.5, 10.5, 29.0], "elements": "O O O Si O O Si Si O O O O O O Si O O Si Si O O O Si O O Si Si Si Si O O O Si Si O O O O O O O O O Si O Si O O O O O O Si Si Si O Si O Si O Si O O Si O Si Si O O O O O O O Hf O O O Hf O O O Hf O O O O Hf Hf Hf O Hf Hf Hf O Hf Hf O Hf O Hf Hf O O O Hf Hf O O O O O Hf O O O Hf O O O Hf Hf O Hf O Hf Hf O O O O O O O O O Hf O O O O O O O O Lu Lu O O O W O O O O Lu O Lu Lu O W O O O Lu O O", "tags": "00101011101100111000011000001111010101111000110011001100011111110000110021212221121112122211212111211121221221111212221222212111111222112222121211111111111111111111111", "positions_angstrom": [[1.993, 1.491, 8.746], [4.124, 2.274, 7.35], [2.394, 9.118, 12.094], [9.264, 4.665, 5.825], [8.851, 9.057, 10.059], [5.684, 2.677, 5.318], [5.21, 9.111, 9.048], [4.162, 3.016, 11.157], [8.059, 1.11, 10.11], [8.797, 4.752, 7.38], [6.914, 7.915, 11.375], [0.509, 5.64, 9.323], [2.145, 7.383, 7.81], [10.11, 0.345, 8.502], [6.29, 6.306, 8.875], [9.148, 6.403, 11.036], [3.539, 3.39, 9.659], [0.971, 0.713, 7.739], [4.201, 2.12, 5.744], [4.209, 0.537, 5.382], [8.827, 8.846, 5.835], [0.214, 0.926, 11.559], [8.673, 10.373, 9.134], [0.707, 1.694, 6.456], [6.186, 9.282, 5.814], [2.077, 8.446, 6.577], [9.853, 7.606, 6.145], [4.667, 9.713, 6.202], [7.73, 0.894, 13.828], [1.445, 1.19, 17.062], [7.778, 6.894, 9.068], [6.488, 4.787, 8.344], [0.854, 7.152, 8.774], [9.924, 5.106, 10.416], [7.365, 2.613, 7.449], [5.482, 6.062, 10.253], [4.688, 10.034, 7.791], [8.587, 10.034, 14.188], [2.401, 6.396, 11.776], [1.101, 8.068, 10.086], [5.945, 10.309, 9.926], [10.065, 7.369, 7.771], [2.804, 2.816, 5.171], [7.881, 3.848, 8.367], [3.376, 1.77, 11.744], [6.526, 0.979, 10.877], [1.689, 9.894, 7.182], [1.978, 3.761, 7.448], [0.019, 4.147, 11.512], [5.637, 7.711, 8.235], [3.549, 8.567, 5.902], [7.71, 10.076, 7.838], [0.674, 1.344, 15.57], [3.547, 5.781, 12.766], [2.926, 2.761, 8.317], [8.186, 3.61, 5.152], [1.425, 3.113, 6.062], [4.469, 8.442, 10.357], [8.225, 7.598, 10.454], [0.273, 7.71, 12.634], [5.372, 7.36, 11.234], [6.861, 0.612, 12.424], [8.735, 3.917, 9.764], [1.558, 7.807, 11.709], [9.304, 6.249, 5.409], [7.235, 2.443, 5.827], [7.643, 9.903, 6.228], [7.726, 0.898, 5.536], [5.73, 2.408, 10.838], [4.049, 4.331, 12.129], [0.268, 4.088, 5.492], [0.856, 7.983, 5.593], [8.294, 4.749, 23.795], [6.577, 10.118, 17.995], [1.75, 2.996, 23.419], [8.895, 6.552, 18.09], [8.292, 1.25, 23.791], [0.278, 9.997, 22.034], [9.665, 8.246, 22.32], [1.619, 9.261, 18.285], [1.543, 2.54, 14.886], [0.276, 2.998, 22.032], [2.703, 6.452, 16.199], [4.005, 8.35, 16.378], [9.663, 1.563, 16.072], [3.001, 10.004, 21.836], [3.856, 2.702, 17.896], [1.751, 9.997, 23.422], [1.751, 6.496, 23.415], [7.001, 6.497, 23.423], [4.168, 8.423, 19.934], [2.798, 2.905, 19.755], [4.417, 8.249, 22.318], [2.898, 9.995, 19.718], [3.045, 8.249, 23.788], [7.968, 10.01, 19.751], [7.78, 6.501, 19.812], [4.014, 6.323, 17.703], [6.998, 2.996, 23.42], [9.524, 8.277, 20.05], [0.034, 1.481, 18.546], [10.366, 4.876, 18.164], [0.602, 1.248, 23.848], [1.556, 8.048, 15.732], [3.045, 4.746, 23.786], [9.664, 1.247, 22.32], [2.604, 9.775, 16.393], [5.854, 8.251, 23.848], [5.527, 2.996, 22.03], [6.913, 8.359, 19.907], [9.36, 1.319, 20.23], [9.135, 2.979, 18.148], [5.422, 1.228, 18.446], [3.003, 6.499, 21.832], [3.961, 10.296, 18.033], [5.529, 6.499, 22.033], [4.412, 1.246, 22.32], [0.604, 4.75, 23.845], [6.936, 7.916, 16.454], [8.252, 9.997, 21.837], [7.0, 9.997, 23.42], [9.663, 4.748, 22.32], [8.295, 8.247, 23.793], [7.898, 3.015, 19.764], [0.604, 8.244, 23.846], [5.157, 8.062, 18.109], [10.42, 8.164, 18.178], [3.585, 1.001, 15.738], [6.934, 5.101, 16.044], [8.528, 2.288, 13.554], [1.071, 3.402, 18.885], [8.251, 6.497, 21.837], [0.279, 6.496, 22.026], [5.853, 4.747, 23.845], [6.564, 2.84, 17.88], [9.493, 8.337, 16.416], [4.416, 4.747, 22.316], [5.851, 1.246, 23.846], [2.998, 2.993, 21.833], [3.044, 1.249, 23.796], [6.815, 4.645, 19.968], [8.249, 3.001, 21.836], [6.311, 6.482, 18.453], [5.531, 9.998, 22.027], [9.405, 4.843, 20.051], [5.244, 4.69, 18.352], [7.982, 9.929, 16.328], [4.793, 6.865, 12.626], [4.049, 4.419, 20.085], [9.335, 10.226, 18.187], [3.123, 2.806, 15.998], [1.03, 10.404, 14.941], [1.582, 1.099, 19.823], [2.258, 4.402, 16.59], [8.646, 6.814, 14.534], [10.336, 8.626, 14.37], [4.158, 1.254, 20.137], [2.053, 0.365, 11.114], [9.426, 2.409, 11.634], [4.453, 3.518, 15.217], [8.09, 6.479, 16.142], [9.454, 4.881, 16.354], [6.808, 1.256, 19.956], [7.001, 1.175, 15.287], [8.047, 3.087, 16.081], [3.14, 5.857, 14.328], [1.043, 6.485, 17.929]]}, "structure_after_r2SCAN": {"cell_angstrom": [10.5, 10.5, 29.0], "elements": "O O O Si O O Si Si O O O O O O Si O O Si Si O O O Si O O Si Si Si Si O O O Si Si O O O O O O O O O Si O Si O O O O O O Si Si Si O Si O Si O Si O O Si O Si Si O O O O O O O Hf O O O Hf O O O Hf O O O O Hf Hf Hf O Hf Hf Hf O Hf Hf O Hf O Hf Hf O O O Hf Hf O O O O O Hf O O O Hf O O O Hf Hf O Hf O Hf Hf O O O O O O O O O Hf O O O O O O O O Lu Lu O O O W O O O O Lu O Lu Lu O W O O O Lu O O", "tags": "00101011101100111000011000001111010101111000110011001100011111110000110021212221121112122211212111211121221221111212221222212111111222112222121211111111111111111111111", "positions_angstrom": [[1.993, 1.491, 8.746], [4.124, 2.274, 7.35], [2.349, 8.933, 12.212], [9.264, 4.665, 5.825], [8.878, 9.027, 10.045], [5.684, 2.677, 5.318], [5.143, 9.039, 9.005], [4.223, 2.922, 11.045], [8.058, 1.06, 10.098], [8.797, 4.752, 7.38], [6.875, 7.938, 11.342], [0.488, 5.67, 9.383], [2.145, 7.383, 7.81], [10.11, 0.345, 8.502], [6.217, 6.305, 8.826], [8.952, 6.335, 10.923], [3.548, 3.417, 9.624], [0.971, 0.713, 7.739], [4.201, 2.12, 5.744], [4.209, 0.537, 5.382], [8.827, 8.846, 5.835], [0.225, 0.874, 11.436], [8.688, 10.344, 9.121], [0.707, 1.694, 6.456], [6.186, 9.282, 5.814], [2.077, 8.446, 6.577], [9.853, 7.606, 6.145], [4.667, 9.713, 6.202], [7.5, 0.502, 13.567], [1.149, 0.71, 16.623], [7.653, 7.037, 8.942], [6.494, 4.788, 8.34], [0.854, 7.152, 8.774], [9.881, 5.096, 10.44], [7.365, 2.613, 7.449], [5.485, 6.07, 10.24], [4.688, 10.034, 7.791], [8.324, 9.615, 13.812], [2.605, 6.294, 11.482], [1.179, 8.114, 10.043], [5.998, 10.193, 9.786], [10.065, 7.369, 7.771], [2.804, 2.816, 5.171], [7.881, 3.848, 8.367], [3.457, 1.634, 11.572], [6.482, 0.892, 10.723], [1.689, 9.894, 7.182], [1.978, 3.761, 7.448], [-0.052, 4.159, 11.569], [5.442, 7.63, 8.166], [3.549, 8.567, 5.902], [7.71, 10.076, 7.838], [0.342, 0.854, 15.159], [3.609, 5.634, 12.596], [2.926, 2.761, 8.317], [8.186, 3.61, 5.152], [1.425, 3.113, 6.062], [4.426, 8.436, 10.364], [8.141, 7.606, 10.371], [0.336, 7.216, 12.387], [5.346, 7.35, 11.24], [6.569, 0.374, 12.237], [8.753, 3.868, 9.746], [1.649, 7.624, 11.611], [9.304, 6.249, 5.409], [7.235, 2.443, 5.827], [7.643, 9.903, 6.228], [7.726, 0.898, 5.536], [5.768, 2.351, 10.647], [4.199, 4.211, 12.025], [0.268, 4.088, 5.492], [0.856, 7.983, 5.593], [7.854, 4.205, 23.313], [6.125, 9.549, 17.54], [1.31, 2.452, 22.937], [8.506, 6.012, 17.614], [7.852, 0.705, 23.309], [-0.161, 9.453, 21.552], [9.225, 7.702, 21.838], [1.192, 8.76, 17.834], [1.174, 2.03, 14.409], [-0.163, 2.454, 21.55], [2.318, 5.98, 15.891], [3.624, 7.825, 16.014], [9.376, 1.094, 15.772], [2.562, 9.46, 21.354], [3.455, 2.191, 17.438], [1.311, 9.453, 22.939], [1.311, 5.951, 22.933], [6.562, 5.952, 22.941], [3.755, 7.917, 19.487], [2.369, 2.356, 19.284], [3.977, 7.705, 21.835], [2.472, 9.487, 19.248], [2.605, 7.705, 23.305], [7.539, 9.463, 19.281], [7.378, 5.936, 19.324], [3.582, 5.814, 17.404], [6.558, 2.452, 22.938], [9.098, 7.742, 19.586], [-0.393, 0.968, 18.035], [9.972, 4.357, 17.71], [0.162, 0.704, 23.365], [1.162, 7.556, 15.37], [2.605, 4.202, 23.304], [9.225, 0.703, 21.838], [2.254, 9.279, 15.946], [5.414, 7.706, 23.366], [5.087, 2.452, 21.547], [6.482, 7.794, 19.39], [8.936, 0.789, 19.727], [8.715, 2.503, 17.698], [5.015, 0.698, 17.97], [2.564, 5.954, 21.349], [3.522, 9.822, 17.572], [5.09, 5.954, 21.551], [3.972, 0.702, 21.838], [0.164, 4.206, 23.363], [6.559, 7.359, 15.924], [7.813, 9.453, 21.354], [6.56, 9.453, 22.938], [9.223, 4.203, 21.838], [7.855, 7.703, 23.311], [7.466, 2.476, 19.296], [0.164, 7.7, 23.364], [4.791, 7.512, 17.732], [10.02, 7.638, 17.731], [3.236, 0.512, 15.244], [6.591, 4.574, 15.468], [8.308, 1.922, 13.403], [0.652, 2.871, 18.41], [7.812, 5.953, 21.355], [-0.161, 5.952, 21.544], [5.413, 4.203, 23.362], [6.152, 2.333, 17.449], [9.093, 7.772, 15.973], [3.976, 4.203, 21.833], [5.411, 0.702, 23.364], [2.558, 2.448, 21.35], [2.604, 0.704, 23.313], [6.389, 4.112, 19.527], [7.809, 2.456, 21.354], [5.961, 5.911, 17.904], [5.091, 9.454, 21.545], [8.984, 4.319, 19.588], [4.818, 4.15, 17.934], [7.549, 9.326, 15.912], [4.819, 6.778, 12.63], [3.611, 3.875, 19.635], [8.894, 9.674, 17.713], [2.761, 2.309, 15.545], [0.646, 9.907, 14.534], [1.155, 0.576, 19.34], [1.874, 3.899, 16.116], [8.326, 6.312, 14.034], [10.007, 8.107, 14.01], [3.745, 0.726, 19.663], [2.068, 0.183, 11.154], [9.429, 2.348, 11.619], [4.101, 3.026, 14.784], [7.736, 5.947, 15.632], [9.109, 4.389, 15.872], [6.383, 0.705, 19.481], [6.704, 0.688, 14.988], [7.684, 2.611, 15.68], [2.989, 5.545, 14.062], [0.656, 5.964, 17.528]]}, "run_times": ["melt and quench of 2 cells with the learned potential PET-MAD, 64 runs (167 atoms): 3,317 to 6,830 s each on 4 vCPUs (AMD EPYC).", "r²SCAN relaxation, 128 runs (167 atoms): 148 to 882 s each on 16 vCPUs (AMD EPYC, Intel Xeon).", "HSE06 single point, 4 runs (167 atoms): 535 to 853 s each on 16 vCPUs (AMD EPYC, Intel Xeon)."]}